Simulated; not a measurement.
{"formula": "RbI3", "space_group": "Pnma", "property": "point defect", "of": {"defect": "Se on I's site", "site": ["I", "4c", 0.1253, 0.25, 0.5443]}, "method": {"name": "DD-RSH-CAM supercell at one k-point, with the atoms held where r²SCAN+rVV10 left them after a search in PBEsol, and corrected for its size", "program": "VASP 6.6.1, with our DFT code for the band gap and the permittivities, and pydefect 0.10.1 for the correction", "known_error": "Four deep acceptors' levels were 0.4 to 1.2 eV deeper than measured."}, "notes": ["The exact exchange is cut off at 7.9 Å, the radius of a sphere of the supercell's volume, but the nearest images lie only 9.7 Å apart. A bond's or an ion's electrons spread over an Å or two, so they partly exchange with their own copies, which lowers the valence band, and can put a level in DD-RSH-CAM too high in the gap by perhaps 0.2 eV.", "The remaining notes are on the crystal's structure and ground state.", "The gap of a halide in r²SCAN+rVV10 is typically 25 to 35% too narrow, by our tests.", "With spin–orbit coupling a gap in r²SCAN+rVV10 is usually too narrow, so it needn't be nearer the real one than the gap without."], "caution": "Some of these results are doubtful; see the notes after them.", "structure": {"cell": {"a": 10.742, "b": 6.556, "c": 9.73}, "sites": [["Rb", "4c", 0.1695, 0.25, 0.0272], ["I", "4c", 0.1253, 0.25, 0.5443], ["I", "4c", 0.3428, 0.25, 0.3468], ["I", "4c", 0.4228, 0.25, 0.7625]], "relaxed_in": "r²SCAN+rVV10", "starting_structure": "a calculated one from the Materials Project"}, "values": {"stable_charges": null, "transition_levels": null}, "ground_state": {"method": "r²SCAN+rVV10", "program": "our DFT code", "energy_above_hull_meV_per_atom": 0, "magnetic_order": "none"}, "notes_on_the_results": {"notes": ["Charges from +1 to −1 were calculated, in a supercell of 48 atoms whose images lie 9.7 Å apart. There, at one mean-value k-point, away from Γ, VASP relaxed eleven defect structures with PBEsol, and then, with r²SCAN+rVV10, the best at each charge that the defect held. A relaxation stops, often at its first step in the second functional, once it is predicted to gain under 4 meV more in the first or 8 meV in the second, and that gain is counted. One that runs out of steps may have up to 50 meV left. The size correction (after Kumagai and Oba) uses a static permittivity of 4.9 to 10.8 by axis. Of three sites it is on the one that is lowest at a charge of −1, by 0.56 and 0.59 eV in PBEsol. Its other charges were started only there, and on another site its levels may differ.", "VASP then ran DD-RSH-CAM on three of the defect's structures and on the perfect cell, with the atoms held. Those are the states that were stable in r²SCAN or might become so, and the hybrid hasn't tested any other charge. The valence-band top is the perfect cell's highest level, moved by r²SCAN's step from its k-point to the true top, and the gap of 3.4 eV is DD-RSH-CAM's by our DFT code. These values leave out spin–orbit coupling, which narrows the ground state's gap by 0.15 eV. DD-RSH-CAM's share of exact exchange falls from 100% at short range to 22% at long range, which is the inverse of the crystal's electronic permittivity, and is half way between at 0.4 Å.", "Its levels in DD-RSH-CAM aren't settled, since the exact exchange reaches too far for a supercell of this shape.", "Counting from the valence-band top, the study from r²SCAN+rVV10's energies, in HSE06's gap of 2.6 eV, has (+1/0) at 1.03 eV; (0/−1) at 1.05 eV. That puts (+1/0) 1.55 eV and (0/−1) 1.53 eV below HSE06's conduction-band bottom.", "These further numbers aren't settled. By DD-RSH-CAM's own states, at +1, 0 and −1, (+1/0) lies 1.65 eV above the valence-band top, and (0/−1) lies 1.66 eV above the valence-band top."]}, "run_times": {"this_property": ["Our DFT code, r²SCAN DFPT permittivity and Born charges with their ground state (16 atoms, 24 k-points, further k-points of its own for the field's response): 27 s on 16 vCPUs (AMD EPYC).", "Our DFT code, RPA@r²SCAN dielectric matrix at one q-point with its ground state (16 atoms, 2 k-points, 2,859 empty bands, 100 eV screening cutoff): 5.1 min on 16 vCPUs (Intel Xeon).", "Our DFT code, DD-RSH-CAM single point (16 atoms, 16 k-points): 2.8 min on 32 vCPUs (Intel Xeon).", "Our DFT code, DD-RSH-CAM's screened stand-in single point with band energies (16 atoms, 16 k-points, bands at 3 k-points): 5.9 min on 32 vCPUs (Intel Xeon).", "Our DFT code, r²SCAN single point, 2 runs (16 atoms): 20 s (16 k-points) and 33 s (60 k-points) on 4 vCPUs (AMD EPYC).", "Our DFT code, r²SCAN single point with band energies, 3 runs (16 atoms, 16 k-points): from 17 s (bands at 27 k-points) to 28 s (bands at 54 k-points) on 16 vCPUs (AMD EPYC), summing to 71 s.", "Our DFT code, r²SCAN single point with band energies (16 atoms, 16 k-points, bands at 4 k-points): 17 s on 4 vCPUs (AMD EPYC).", "Our DFT code, HSE06 single point with band energies (16 atoms, 16 k-points, bands at 3 k-points): 3.0 min on 32 vCPUs (AMD EPYC).", "Our DFT code, r²SCAN single point with band energies (16 atoms, 45 k-points, bands at 4 k-points): 22 s on 4 vCPUs (AMD EPYC).", "Our DFT code, r²SCAN DFPT Γ-point phonons, permittivity and Born charges with their ground state (16 atoms, 24 k-points, further k-points of its own for the field's response): 46 s on 16 vCPUs (AMD EPYC).", "pydefect, finite-size charge corrections, 26 runs: 2 to 3 s each on 4 vCPUs, summing to 59 s.", "Its runs, timed or not, include those on the perfect crystal, and the semilocal search for the defect's structures."]}}